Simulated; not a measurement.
{"formula": "MgZnSnSe4", "space_group": "I-4", "property": "refractive index and optical absorption", "method": {"name": "r²SCAN+rVV10 by independent particles, moved to HSE06's gap, without excitons, local fields, phonons or spin–orbit coupling", "program": "dft", "known_error": "In our tests on 54 crystals with direct gaps over 1.2 eV, it missed the refractive index measured below the gap by 3% on average, while Abbe numbers were about a quarter too high, and absorption near the edge was often only half the measured."}, "notes": ["The onsets share the error of HSE06's gap. In our tests on 150 semiconductors to which it gave 1 to 4 eV, HSE06 missed the measured gap by 0.3 eV on average, and was up to about 1 eV too narrow in ionic ones.", "The remaining notes are on the crystal's structure and ground state.", "The gap in r²SCAN+rVV10 is typically 20 to 30% too narrow, by our tests.", "With spin–orbit coupling a gap in r²SCAN+rVV10 is usually too narrow, so it needn't be nearer the real one than the gap without."], "caution": "Some of these results are doubtful; see the notes after them.", "structure": {"cell": {"a": 5.737, "c": 11.21}, "sites": [["Mg", "2a", 0, 0, 0], ["Zn", "2c", 0, 0.5, 0.25], ["Sn", "2b", 0, 0, 0.5], ["Se", "8g", 0.2352, 0.259, 0.6395]], "relaxed_in": "r²SCAN+rVV10", "starting_structure": "a calculated one from the Alexandria database"}, "values": {"refractive_index_at_long_wavelengths": 2.51, "electronic_permittivity": 6.3, "refractive_index_at_589_nm": 2.78, "refractive_index_at_589_nm_by_polarisation": {"across c": 2.75, "along c": 2.83}, "birefringence_at_long_wavelengths": 0.069, "birefringence_at_589_nm": 0.076, "abbe_number": null, "onset_of_direct_absorption_at_1_per_μm_eV": 2.24, "onset_above_band_gap_eV": 0.04, "onset_of_direct_absorption_at_10_per_μm_eV": 2.94, "direct_absorption_at_589_nm_per_μm": 0, "efficiency_of_an_ideal_solar_cell_0.5_μm_thick_by_direct_absorption_percent": 17.1}, "ground_state": {"method": "r²SCAN+rVV10", "program": "dft", "energy_above_hull_meV_per_atom": 43, "magnetic_order": "none"}, "notes_on_the_results": {"notes": ["Every transition is moved up by 0.49 eV, which makes the least direct gap 2.19 eV, as in HSE06. That is also its band gap.", "The transition across r²SCAN+rVV10's least direct gap, at Γ, is allowed: its Kane energy 2|p|²/m is 4.56 eV, as a mean over polarisations (6.8 across c and 0.00 along c). That is summed over the 2 transitions within about 0.03 eV of the lowest.", "Some polarisation reaches 1 per μm at 2.21 eV, and at 2.36 eV all of them do, a spread of 0.14 eV. By axis, it is first reached at 2.21 eV across c and 2.36 eV along c.", "Up to 9 eV, the mean ε₂, smoothed, has peaks of 4.5 at 3.3 eV and 10 at 5.8 eV.", "The mean index rises by 0.2364 from 656 to 486 nm, for an Abbe number of 7.5, which doesn't count, since the crystal absorbs at or near those wavelengths.", "Sunlight (AM1.5G) offers 10.7 mA/cm² above the band gap of 2.19 eV, of which a film 500 nm thick on a mirror, with no reflection at its front, absorbs 9.8. With only the radiative loss of a perfect absorber with that gap, a film's efficiency would be 17.1%.", "Spin–orbit coupling, which is left out, narrows the least direct gap by 0.13 eV, and may move the onsets by as much. The absorption at 589 nm could then be much stronger."]}, "run_times": {"this_property": ["HSE06 single point (7 atoms, 4×4×4 k-mesh): 14 s on 16 vCPUs (AMD EPYC).", "r²SCAN+rVV10 single point with independent-particle optics, 2 runs (7 atoms, 5×5×5 k-mesh): 33 s (1 k-point for the optics, 14 empty bands) and 2.2 min (34 empty bands) on 4 vCPUs (AMD EPYC).", "Together these used 15 vCPU-minutes."]}}